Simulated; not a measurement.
{"formula": "Mn5Si", "space_group": "C2/m", "property": "relaxed structure and formation energy", "method": {"name": "r²SCAN", "program": "dft", "known_error": "On magnetic metals in our tests, it missed measured formation enthalpies by 0.08 eV per atom and volumes by 2% on average. Its competing phases and elements may have used any of our builds. Put on one zero, their energies agreed within 0.13 meV per atom in nine of ten, but about one magnetic run in fifty ended in another state."}, "notes": ["A learned potential took the relaxation's first steps, and DFT finished it. No distortion of lower symmetry was looked for, except any that an order of spins or orbitals brings, so the crystal may be unstable against one.", "The hull is built from a list of measured and predicted phases of these elements, in the same method. Most of those were relaxed by a learned potential and then loosely by DFT, which in a few left the potential's cell as it was.", "In our tests the cohesive energies of 22 transition metals missed by 0.4 eV per atom on average, and a compound carries its elements' errors in proportion.", "The states at the Fermi level are averaged over about 0.1 eV.", "A label such as Mn1 counts that element's sites, in the structure's order.", "The formation energy is relative to antiferromagnetic δ-Mn (lower in r²SCAN than its usual form) and diamond Si.", "r²SCAN can give a metal moments that are too large, or that the real one lacks, and can choose the wrong order.", "r²SCAN's large moments on Mn made several metals' volumes over 5% too large in our tests."], "caution": "Some of these results are doubtful; see the notes after them.", "values": {"formation_energy_eV_per_atom": -0.13, "energy_above_hull_meV_per_atom": 59, "cohesive_energy_eV_per_atom": 3.6, "band_gap_eV": 0.0, "states_at_fermi_level_per_eV_per_atom": 0.53, "unenhanced_sommerfeld_coefficient_mJ_per_K2_per_mol_of_atoms": 1.25, "density_g_per_cm3": 6.69, "volume_Å3_per_atom": 12.53, "magnetic_order": "ferrimagnetic", "kind_of_order_is_decided_in_this_method": true, "net_moment_μB_per_formula_unit": 0.54, "dimensions_of_bonding": 3, "is_polar": false, "nearest_neighbours_Å": {"Mn–Mn": 2.57, "Mn–Si": 2.58}, "neighbours": {"Mn1": "10 Mn (4 at 2.58, 2 at 2.62 and 4 at 2.66 Å) and 2 Si at 2.61 Å [cuboctahedron]", "Mn2": "10 Mn at 2.57 to 2.70 Å and 2 Si at 2.62 Å [cuboctahedron]", "Mn3": "9 Mn at 2.57 to 2.66 Å and 3 Si at 2.58 Å [cuboctahedron]", "Si": "12 Mn (6 at 2.58, 2 at 2.61 and 4 at 2.62 Å) [cuboctahedron]"}, "shortest_distances_of_other_pairs_Å": {"Si–Si": 3.71}, "lowest_mixture_of_other_formulas": [{"formula": "Mn3Si", "space_group": "I4/mmm", "share_of_atoms": 0.667, "formation_energy_eV_per_atom": -0.283, "structure_is_from": "our own calculations"}, {"formula": "Mn", "share_of_atoms": 0.333}], "energy_above_that_mixture_meV_per_atom": 59}, "structure": {"cell": {"a": 8.065, "b": 3.712, "c": 5.218, "beta": 105.76}, "sites": [["Mn", "2a", 0, 0, 0], ["Mn", "4i", 0.3364, 0, 0.173], ["Mn", "4i", 0.3321, 0, 0.6642], ["Si", "2c", 0, 0, 0.5]], "relaxed_in": "r²SCAN", "before_relaxation": {"source": "a calculated one from the Alexandria database", "space_group": "C2/m", "cell": {"a": 8.838, "b": 2.819, "c": 5.569, "beta": 108.23}, "sites": [["Mn", "2a", 0, 0, 0], ["Mn", "4i", 0.3297, 0, 0.17], ["Mn", "4i", 0.335, 0, 0.6604], ["Si", "2c", 0, 0, 0.5]]}}, "notes_on_the_results": {"notes": ["The crystal's relaxation moved far from the starting structure.", "Another structure of this formula, one from Alexandria in space group Amm2, lies 14 meV per atom below the crystal. That structure has a formation energy of −0.145 eV per atom and 13.2 Å³ per atom, and is listed with 6 atoms in its primitive cell. On its own mesh of k-points, that structure's gap is zero in r²SCAN."]}, "run_times": {"relaxation_and_ground_state": ["The learned potential PET-OMat, first guess at the structure, which DFT may not use (6 atoms): 9 s on 4 vCPUs (AMD EPYC).", "r²SCAN single point, 2 runs (6 atoms, spin-polarised): 2.1 min (784 k-points, light settings) and 2.9 min (144 k-points) on 4 vCPUs (Intel Xeon).", "r²SCAN relaxation, 4 runs (spin-polarised): from 13 s (6 atoms, 480 k-points, 2 steps) to 1.8 min (6 atoms, 600 k-points, 15 steps) on 4 vCPUs, summing to 3.0 min.", "r²SCAN relaxation, 4 runs (spin-polarised): from 13 s (6 atoms, 480 k-points, 8 steps) to 53 s (12 atoms, 240 k-points, 12 steps) on 16 vCPUs, summing to 1.7 min.", "r²SCAN relaxation (12 atoms, 288 k-points, spin-polarised, 9 steps): 5 s on one H100 GPU.", "r²SCAN single point, 32 runs (spin-polarised): from 9 s (6 atoms, 525 k-points, light settings) to 2.6 min (12 atoms, 720 k-points) on 4 vCPUs, summing to 14 min.", "r²SCAN single point, 15 runs (spin-polarised): from 6 s to 18 s (both of those: 12 atoms, 288 k-points, light settings) on 16 vCPUs, summing to 2.5 min.", "r²SCAN single point (12 atoms, 288 k-points, spin-polarised, light settings): 3 s on one H100 GPU.", "r²SCAN single point with band energies (6 atoms, 1,280 k-points, bands at 852 k-points, spin-polarised): 4 s on one H100 GPU.", "Together these used 2.6 vCPU-hours and 12 s of an H100."]}}